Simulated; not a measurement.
{"formula": "YbCrO3", "space_group": "Pnma", "property": "orbital make-up of the electronic states", "method": {"name": "r²SCAN+U (U = 1 eV on Cr), with Löwdin's projections of the states", "program": "our DFT code", "known_error": "In our tests on eleven compounds of Cr to Ni, VASP's U, which acts on other orbitals than our DFT code's, gave the d states 1 to 9 points more of the valence edge, in one made the lowest empty state another band's, and moved the d states' centre up by up to 0.4 eV and the anion's p down by up to 0.6 in the five where those were compared, while another choice of orbitals often changes a share by 10 to 60% of itself."}, "notes": ["Our DFT code projects the states on free atoms' orbitals, made orthogonal by Löwdin's method, and our own script averages over energy, so counts and shares are approximate.", "A shell's centre is the mean energy of the middle 80% of its filled states, over all its element's atoms, and its marks are the means around their 10% and 90% points. Its count includes its share of the bonds, so a formally empty shell has one too.", "What a shell has below the lowest energy that is counted, as in the 2s bands of N, O and F, is left out, so its count can be short.", "Energies are from the valence-band top, and states are counted down to −12 eV. A shell may have gaps between its marks, so its centre is a mean and needn't be a level. Weight in a distant band can pull a mark far out, and the centre too.", "The U lowers the filled states of the shell that it acts on and raises the empty ones, so these figures depend on its size.", "The shares of the highest filled and the lowest empty state are means over any states that are degenerate with them. Those within 0.3 eV can differ, since a flatter band nearby can outweigh that state.", "The rest of the states lies in shells that aren't named, such as most elements' outer s, or in no orbital, as between the atoms. Most metals' empty p shells aren't projected on, so their neighbours' counts and shares take in part of that weight.", "The d shell of Yb is wide enough to take in part of the neighbours' states, so its weight in the filled states can be too high.", "These states are calculated without spin–orbit coupling, which would split Yb 4f.", "The remaining notes are on the crystal's structure and ground state.", "r²SCAN binds trivalent Yb too weakly, by about 0.6 eV for each Yb atom beyond its usual error, and divalent YbCl₂ by 0.4, in our tests against measurement. It also puts Yb's filled 4f levels too high, which narrows the gap of a compound of divalent Yb or closes it.", "Beside the open 4f shell of trivalent Ce, Eu or Yb, the gap in r²SCAN+U usually opens at the 4f levels, and was 4 to 8 times too narrow in our tests on five oxides.", "r²SCAN+U can choose the wrong magnetic order, or give one to a crystal that really has none."], "caution": "The crystal's structure or ground state is in some doubt; see the notes after the results.", "values": {"filled_shells": {"Yb 5d": {"electrons_per_atom": 1.1, "centre_eV": -3.98, "lower_mark_eV": -5.6, "upper_mark_eV": -1.6}, "Yb 4f": {"electrons_per_atom": 13.1, "centre_eV": -1.73, "lower_mark_eV": -2.9, "upper_mark_eV": -0.8}, "Cr 3d": {"electrons_per_atom": 4.1, "centre_eV": -2.4, "lower_mark_eV": -5.2, "upper_mark_eV": -0.2}, "O 2p": {"electrons_per_atom": 5.0, "centre_eV": -3.37, "lower_mark_eV": -5.3, "upper_mark_eV": -1.2}}, "shares_within_0.3_eV_of_the_valence_band_top_percent": {"Cr 3d": 49, "O 2p": 37, "Yb 4f": 10, "Yb 5d": 2, "the rest": 2}, "shares_within_0.3_eV_of_the_conduction_band_bottom_percent": {"Yb 4f": 86, "O 2p": 8, "Cr 3d": 5, "Yb 5d": 1, "the rest": 1}, "shares_of_the_highest_filled_state_percent": {"Cr 3d": 45, "O 2p": 44, "Yb 4f": 8, "Yb 5d": 1, "the rest": 2}, "shares_of_the_lowest_empty_state_percent": {"Yb 4f": 90, "O 2p": 5, "Cr 3d": 3, "Yb 5d": 1, "the rest": 1}}, "structure": {"cell": {"a": 5.492, "b": 7.489, "c": 5.202}, "sites": [["Yb", "4c", 0.0705, 0.25, 0.4782], ["Cr", "4a", 0, 0, 0], ["O", "4c", 0.4609, 0.25, 0.6137], ["O", "8d", 0.1982, 0.5584, 0.6935]], "relaxed_in": "r²SCAN+U (U = 1 eV on Cr)", "starting_structure": "a calculated one from the Materials Project"}, "ground_state": {"method": "r²SCAN+U", "program": "our DFT code", "energy_above_hull_meV_per_atom": 0, "magnetic_order": "antiferromagnetic", "kind_of_order_is_decided_in_this_method": false}, "notes_on_the_results": {"notes": ["The remaining notes are on the crystal's structure and ground state.", "The magnetic order is undecided, since the lowest states are too close to rank with confidence.", "In its magnetic order, a distortion shifts atoms by up to 0.05 Å, which is averaged out in the structure that is given.", "The electrons with a U may settle in several states, and this is the lowest that a search found in this cell."]}, "run_times": {"this_property": ["Our DFT code, r²SCAN+U single point with density of states (20 atoms, 144 k-points, 880-point k-mesh for the density of states, spin-polarised): 7.6 min on 16 vCPUs (AMD EPYC)."]}}